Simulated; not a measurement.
{"fragment": "CH3CH(C)CH3", "formula": "C4H7", "face": "CoAl(110)", "about": "Part of a network of reactions for the thermal atomic layer deposition of CoAl on itself. The slab was cut from the crystal at rev-vdW-DF2's lattice (a = 2.839 Å), and is 6.2 Å thick, with its lowest 50% of atoms held and Al and Co outermost. It's the face that NiAl and RhAl have lowest in rev-vdW-DF2, and its surface energy is 5% above that of CoAl's own lowest, (210), at the middle of the film's range of chemical potentials. In rev-vdW-DF2's tests of this slab with Cl, CO and an adatom, a finer k-mesh than the energies' moved an energy of adsorption by up to 0.02 eV (0.8%), a wider cell (where the site was the same) by 0.006 eV (0.3%), and more held layers by 0.04 eV (1.9%), where the percentages are of those energies' mean size. The clean slab has no moment in rev-vdW-DF2, but r²SCAN+rVV10 has a magnetic state that is 41 meV an atom lower, which isn't used.", "method": "Plane-wave PAW DFT. rev-vdW-DF2 made the structures and vibrations, from starts that learned potentials proposed, and r²SCAN+rVV10, optB88-vdW and RPBE are single points on those structures. optB88-vdW is close kin to rev-vdW-DF2, so their agreement shows little, and RPBE has no dispersion, so it binds large fragments too weakly. A star marks what is adsorbed. Each fragment is alone in its cell on a clean face, where a film that grows is crowded and rough. Energies are electronic, with no zero-point energy unless they say so. The slab is Al32Co32, with its lowest 32 atoms held, in a cell of 0.91 nm² by 25 Å, with a dipole correction. Its k-mesh is 2×2 shifted for structures and 3×3 shifted for energies, which are extrapolated from a Gaussian smearing of 0.2 eV. Each energy had a search for lower electronic states. rev-vdW-DF2's also tested for a magnet, and the other methods have spin only where it found one. Free molecules and solids were relaxed in rev-vdW-DF2 too, in cells and meshes of their own, and each method has one cutoff for them and the slab. Atoms count as bonded within 1.22 times the sum of their covalent radii plus 0.1 Å, and hollows of different stacking aren't told apart. Wavenumbers are with the slab held still, so by the reduced mass the stretch of a bond to one of its atoms is too low, by up to about half where that atom is much the lighter.", "search": "The learned potential PET-MAD relaxed 112 starts, which were made by docking it at random sites. It then tried 64 changes to the lowest. Another learned potential relaxed 144 more starts. DFT relaxed 4 of the proposed structures.", "known_errors": ["Against 9 binding energies of H, O and small molecules on Ru, Rh and Ir, derived from measurements, the mean absolute error was 0.33 eV (29% of the mean size) in rev-vdW-DF2, 0.49 (43%) in r²SCAN+rVV10, 0.33 (29%) in optB88-vdW and 0.29 (25%) in RPBE. In rev-vdW-DF2, all of them were too strong. RPBE's error is mostly that of NH₃ and two alkanes, which it binds too weakly or not at all. In rev-vdW-DF2, 7 differences between them of over 0.2 eV (0.61 on average) were 25% off, and 100% had the right sign. So rev-vdW-DF2 missed our pass mark (0.2 eV and 25%, with differences under 50% off and 85% right in sign). Trends between faces are barely tested. No measured case had a halogen, a precursor or a large ligand, or was on Mo or a compound.", "A random 75 early fragments were searched again, about three times as hard and from another seed. In rev-vdW-DF2 that found a state over 0.1 eV lower (3% of a mean formation energy) in 6 of them, by at most 0.8 eV. The larger ones among them had had about 50 to 65 starts on PET-MAD, where later ones have 112."], "first_starts_that_became_something_else_on_PET-MAD": {"CH3C(CH)CH3*": 4, "CH3CHCCH3*": 1}, "formation_energy_eV": {"reaction": "4 CH4(g) → CH3CH(C)CH3* + 4.5 H2(g)", "rev-vdW-DF2": 2.21, "r²SCAN+rVV10": 2.46, "optB88-vdW": 2.24, "RPBE": 3.45, "range": "1.24 eV, 48% of their mean size (0.25 eV without RPBE)", "signs": "agree"}, "in_rev-vdW-DF2": {"bonded": "C to 2 Al and 2 Co", "bonds_to_the_slab_Å": {"C1–Co(s)": [1.83, 1.83], "C1–Al(s)": [2.4, 2.41]}, "own_bonds_Å": {"C1–C2": 1.5, "C2–C4": 1.54, "C2–C8": 1.54}, "bader_charge_e": -0.74, "bader_charges_e": {"C1": -0.83, "C2": 0.06, "C4": 0.02, "C8": 0.02}, "work_function_eV": {"clean": 5.0, "with_it": 4.5}, "d_band_centre_of_the_bonded_atoms_when_clean_eV": -0.72, "largest_move_of_a_slab_atom_Å": 0.14, "wavenumbers_cm-1": "35 62 96 196 240 261 267 297 415 537 560 838 898 934 992 1045 1076 1158 1230 1245 1340 1362 1425 1430 1440 1449 2835 2928 2931 2995 2999 3018 3019", "structure_Å": "C1 0.00 0.00 1.16; C2 0.05 -0.04 2.66; H3 0.96 -0.65 2.89; C4 -1.16 -0.74 3.29; H5 -2.08 -0.17 3.09; H6 -1.29 -1.75 2.88; H7 -1.03 -0.82 4.38; C8 0.27 1.35 3.29; H9 -0.60 2.00 3.09; H10 1.16 1.84 2.88; H11 0.38 1.26 4.38; Al(s) 1.71 -1.21 -0.01; Al(s) -1.72 1.22 0.00; Co(s) -0.76 -1.06 -0.12; Co(s) 0.75 1.07 -0.12"}, "run_times": ["a search for a fragment's poses with the learned potential PET-MAD (75 atoms): 477 s on 16 vCPUs (AMD EPYC).", "relaxations with a learned potential, and not DFT (75 atoms): 21 s on one shared H100.", "rev-vdW-DF2 relaxation of a slab, 5 runs (64 to 75 atoms): 17 to 182 s each on 16 vCPUs (AMD EPYC).", "rev-vdW-DF2 single point on a slab, with a search for lower electronic states, 3 runs (64 to 75 atoms): 11 to 424 s each on 16 vCPUs (AMD EPYC).", "r²SCAN+rVV10 single point on a slab, with a search for lower electronic states, 2 runs (64 to 75 atoms): 66 to 109 s each on 16 vCPUs (AMD EPYC).", "optB88-vdW single point on a slab, with a search for lower electronic states, 2 runs (64 to 75 atoms): 23 to 51 s each on 16 vCPUs (AMD EPYC).", "RPBE single point on a slab, with a search for lower electronic states, 2 runs (64 to 75 atoms): 18 to 45 s each on 16 vCPUs (AMD EPYC).", "rev-vdW-DF2 force constants of an adsorbate by finite differences in the DFT code, 2 runs (75 atoms): 474 to 479 s each on 16 vCPUs (AMD EPYC)."]}